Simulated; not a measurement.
{"material": "amorphous SiO₂/largely crystalline HfO₂ with an oxide layer of 75% Cs and 25% Mg", "family": "dipole layers between amorphous silica and largely crystalline hafnia", "design": {"dopant": "Cs", "codopant": "Mg", "share": 25}, "added_cations_1e14_per_cm2": {"Cs": 5.44, "Mg": 1.81}, "method": "Learned potentials made this structure. NEP89 quenched the two films, and PET-MAD relaxed them, and then, with every mass set to 25 u, melted the middle of the stack at 5000 K, held it at 3200 K for 4.5 ps, cooled it to 1400 K in 9 ps and then to 100 K, and relaxed it. r²SCAN at 500 eV (PAW, Γ point, dipole correction) then relaxed it for up to 12 steps, towards 0.12 eV/Å. Atoms tagged 0 stayed where the potentials put them, and those tagged 2 moved as one body. The undoped stacks' and crystalline oxides' values were calculated beforehand in the DFT code, with the same PAW files. A threshold shift is the vacuum step of a blank, which is the same stack with a layer of HfO₂, less this stack's.", "check_against_measurements": "This method missed its check: for six elements, differences between mean shifts were 0.32 V off, where 0.25 was allowed and predicting no change gives 0.44. That supports a large change's direction, and not its size. The other quantities are unchecked. No measured shift was compared for Cs.", "limits": "There is no silicon channel, gate metal or fixed charge, and the layer was put at the interface by hand. The potentials have no explicit long-range electrostatics. PET-MAD's energies favour large dipoles more than r²SCAN's do, so it probably exaggerates differences between layers. The slab's free faces can set its gap. The melt's height is fixed by an assumed volume for each oxide, which the added thickness mostly repeats.", "note": "This is one small glass. Its step scatters from glass to glass by 0.6 to 1.2 V, depending on the layer, so only the mean of many is a prediction. A state's shares are as the DFT code divides it among the atoms, and another division would give other shares.", "zero_of_the_shifts": "The blank only adds HfO₂ to HfO₂, which should shift nothing, yet its vacuum step lies 0.26 ± 0.05 V from that of the stack with no layer, for an unknown cause. So the zero of these shifts is unsure by about that much, and those from the blank were mostly more negative than the measured ones.", "threshold_shift_of_all_cells_V": {"mean": -1.752, "standard_error": 0.116, "cells": 122, "mean_from_the_stack_with_no_layer": -1.481}, "r2SCAN": {"vacuum_step_hafnia_less_silica_eV": -0.452, "slab_gap_eV": 3.14, "highest_filled_state_shares": {"O": 0.94, "Si": 0.04, "Hf": 0.0, "Mg": 0.0, "Cs": 0.02}, "lowest_empty_state_shares": {"O": 0.65, "Si": 0.18, "Hf": 0.02, "Mg": 0.0, "Cs": 0.15}, "threshold_shift_V": -1.141, "largest_force_left_eV_per_angstrom": 0.073, "dopants": {"Cs": {"effective_coordination_number": 5.18, "oxygen_bond_angstrom": 3.093, "share_of_its_oxygens_on_Si": 0.38, "share_of_its_oxygens_on_Hf": 0.62}, "Mg": {"effective_coordination_number": 4.72, "oxygen_bond_angstrom": 2.008, "share_of_its_oxygens_on_Si": 0.0, "share_of_its_oxygens_on_Hf": 1.0}}, "Si_O_Si_bridges": 48, "oxygens_on_one_Si": 1, "O_O_bonds": 0}, "structure_from_the_learned_potentials": {"cell_angstrom": [10.5, 10.5, 30.0], "elements": "O O O Si O Si O Si O O O Si Si O Si O Si O O Si O O O Si Si O O O Si Si O Si O Si O Si O Si O Si O O Si O Si O O O O Si O O O O O O O O O O Si O Si O Si O O O O O Si O O O O O Hf O Hf Hf Hf Hf O O O O Hf O O Hf O O Hf O O Hf O O Hf O O O Hf O O O O Hf O Hf Hf O O O Hf O Hf O Hf O Hf O O Hf O O O O O O O O O O Hf Hf O Hf O Hf O O Hf O O O Mg Cs O Cs Cs Cs O Mg Cs Cs O", "tags": "0001011001011100000101101101110001101010100110110100101011000011010100011111211122112121222222122211211121212212221112121112222121121121221221121111111111111", "positions_angstrom": [[5.747, 2.725, 7.679], [1.735, 3.892, 5.711], [0.318, 4.396, 7.857], [6.323, 3.019, 9.127], [6.294, 5.914, 7.539], [4.742, 3.64, 11.53], [1.24, 4.053, 10.466], [0.259, 4.372, 6.23], [9.318, 0.576, 5.449], [7.925, 5.619, 12.222], [5.131, 6.697, 5.444], [9.735, 8.774, 11.269], [0.54, 5.014, 9.372], [0.537, 2.151, 12.149], [8.843, 1.992, 6.109], [10.344, 5.91, 5.826], [7.461, 5.685, 8.641], [9.013, 8.357, 6.089], [1.593, 8.544, 7.813], [6.627, 9.002, 11.074], [6.5, 4.325, 5.488], [5.664, 8.988, 9.782], [10.073, 10.109, 12.162], [5.953, 2.95, 6.09], [1.577, 7.968, 9.302], [6.21, 7.713, 12.014], [3.918, 0.04, 8.676], [9.641, 5.563, 10.105], [9.473, 5.81, 11.713], [4.249, 8.962, 9.01], [9.634, 3.344, 5.619], [9.035, 6.769, 6.291], [1.346, 0.962, 8.481], [1.323, 3.693, 12.162], [1.811, 3.983, 13.664], [6.416, 5.857, 5.91], [0.374, 8.653, 10.132], [2.049, 9.017, 6.33], [6.861, 1.722, 9.948], [10.226, 0.905, 8.512], [6.877, 6.368, 9.985], [4.352, 7.884, 7.782], [3.193, 3.701, 6.439], [1.463, 6.366, 9.265], [6.544, 6.166, 11.558], [0.735, 9.336, 5.473], [3.024, 8.398, 9.965], [5.327, 5.164, 11.977], [9.304, 1.963, 7.678], [6.852, 1.467, 11.554], [8.743, 6.346, 7.864], [9.842, 10.011, 7.785], [10.391, 4.764, 12.457], [4.4, 3.028, 5.526], [8.214, 8.901, 10.701], [3.531, 5.275, 6.92], [5.093, 3.646, 9.948], [3.226, 3.317, 11.801], [7.236, 1.981, 5.774], [2.794, 10.474, 6.438], [9.833, 9.723, 6.185], [7.792, 6.409, 5.336], [9.865, 1.178, 11.64], [8.37, 1.671, 12.15], [3.943, 6.858, 6.546], [9.774, 1.045, 10.04], [7.516, 4.09, 8.958], [9.856, 7.381, 12.125], [2.828, 7.73, 5.732], [3.059, 2.506, 7.561], [2.815, 0.906, 7.79], [6.399, 10.422, 11.851], [4.471, 9.05, 17.803], [9.351, 8.147, 21.028], [9.356, 10.134, 17.42], [3.979, 4.807, 20.206], [0.486, 5.565, 24.234], [3.131, 7.094, 15.605], [0.425, 0.817, 17.322], [0.389, 1.563, 20.513], [2.237, 8.229, 23.129], [7.484, 5.565, 24.234], [7.71, 8.15, 18.849], [6.1, 0.565, 19.856], [7.486, 6.818, 22.65], [0.754, 5.057, 19.426], [9.235, 8.228, 23.132], [2.224, 2.326, 20.914], [7.483, 4.094, 22.846], [5.732, 2.978, 23.136], [0.484, 9.344, 22.846], [9.233, 4.417, 24.661], [7.486, 0.313, 24.24], [7.483, 1.567, 22.658], [3.567, 10.177, 19.998], [0.485, 0.312, 24.24], [5.739, 9.666, 24.662], [2.235, 4.415, 24.664], [4.447, 7.208, 16.927], [0.858, 10.402, 19.502], [7.488, 9.346, 22.843], [7.442, 3.208, 19.042], [7.467, 1.796, 20.512], [3.291, 7.082, 18.682], [5.73, 1.61, 24.613], [8.783, 5.246, 17.494], [2.233, 6.858, 24.602], [0.372, 6.688, 20.467], [5.735, 6.86, 24.604], [3.984, 5.565, 24.232], [9.397, 9.256, 19.266], [3.981, 4.092, 22.844], [9.233, 9.664, 24.664], [9.236, 1.608, 24.613], [4.068, 6.689, 20.529], [9.328, 2.918, 20.978], [7.217, 6.433, 17.81], [2.232, 1.605, 24.615], [2.439, 9.052, 18.776], [5.732, 4.42, 24.658], [5.46, 4.087, 19.099], [4.303, 2.494, 18.67], [0.435, 1.732, 15.698], [2.233, 2.975, 23.139], [0.484, 6.817, 22.649], [3.985, 6.818, 22.649], [2.237, 9.663, 24.66], [5.613, 8.035, 20.979], [9.237, 6.858, 24.606], [6.29, 5.971, 19.601], [2.254, 7.7, 20.948], [0.484, 1.565, 22.657], [0.456, 7.946, 18.857], [5.692, 2.845, 21.026], [9.233, 2.977, 23.138], [4.076, 1.559, 20.395], [3.982, 1.566, 22.657], [5.738, 8.229, 23.13], [9.0, 5.731, 20.342], [3.987, 0.312, 24.24], [3.989, 9.345, 22.846], [0.077, 2.407, 18.66], [9.448, 4.229, 19.149], [0.485, 4.092, 22.847], [1.903, 9.98, 17.11], [5.391, 5.262, 17.392], [5.433, 9.337, 19.527], [2.244, 4.182, 16.745], [5.795, 2.521, 12.222], [6.552, 0.242, 16.676], [9.009, 3.559, 14.749], [2.671, 1.091, 14.037], [6.408, 7.478, 16.372], [7.533, 7.052, 20.704], [2.875, 6.722, 12.848], [0.205, 7.746, 15.713], [8.981, 0.434, 20.321]]}, "structure_after_r2SCAN": {"cell_angstrom": [10.5, 10.5, 30.0], "elements": "O O O Si O Si O Si O O O Si Si O Si O Si O O Si O O O Si Si O O O Si Si O Si O Si O Si O Si O Si O O Si O Si O O O O Si O O O O O O O O O O Si O Si O Si O O O O O Si O O O O O Hf O Hf Hf Hf Hf O O O O Hf O O Hf O O Hf O O Hf O O Hf O O O Hf O O O O Hf O Hf Hf O O O Hf O Hf O Hf O Hf O O Hf O O O O O O O O O O Hf Hf O Hf O Hf O O Hf O O O Mg Cs O Cs Cs Cs O Mg Cs Cs O", "tags": "0001011001011100000101101101110001101010100110110100101011000011010100011111211122112121222222122211211121212212221112121112222121121121221221121111111111111", "positions_angstrom": [[5.747, 2.725, 7.679], [1.735, 3.892, 5.711], [0.318, 4.396, 7.857], [6.323, 3.017, 9.132], [6.294, 5.914, 7.539], [4.745, 3.633, 11.527], [1.239, 4.017, 10.455], [0.259, 4.372, 6.23], [9.318, 0.576, 5.449], [7.931, 5.581, 12.198], [5.131, 6.697, 5.444], [9.728, 8.748, 11.254], [0.551, 4.998, 9.379], [0.552, 2.108, 12.124], [8.843, 1.992, 6.109], [10.344, 5.91, 5.826], [7.461, 5.685, 8.641], [9.013, 8.357, 6.089], [1.593, 8.544, 7.813], [6.635, 8.985, 11.072], [6.5, 4.325, 5.488], [5.656, 8.981, 9.792], [10.047, 10.082, 12.153], [5.953, 2.95, 6.09], [1.579, 7.957, 9.302], [6.235, 7.701, 12.025], [3.918, 0.04, 8.676], [9.643, 5.541, 10.088], [9.479, 5.778, 11.7], [4.245, 8.961, 9.016], [9.634, 3.344, 5.619], [9.035, 6.769, 6.291], [1.346, 0.962, 8.481], [1.32, 3.653, 12.164], [1.791, 3.918, 13.668], [6.416, 5.857, 5.91], [0.368, 8.642, 10.117], [2.049, 9.017, 6.33], [6.857, 1.708, 9.931], [10.226, 0.905, 8.512], [6.872, 6.367, 9.98], [4.352, 7.884, 7.782], [3.193, 3.701, 6.439], [1.47, 6.354, 9.265], [6.553, 6.152, 11.559], [0.735, 9.336, 5.473], [3.02, 8.395, 9.962], [5.338, 5.151, 11.971], [9.304, 1.963, 7.678], [6.86, 1.454, 11.54], [8.743, 6.346, 7.864], [9.842, 10.011, 7.785], [10.404, 4.741, 12.434], [4.4, 3.028, 5.526], [8.212, 8.877, 10.669], [3.531, 5.275, 6.92], [5.09, 3.639, 9.943], [3.229, 3.331, 11.789], [7.236, 1.981, 5.774], [2.794, 10.474, 6.438], [9.833, 9.723, 6.185], [7.792, 6.409, 5.336], [9.866, 1.15, 11.637], [8.375, 1.665, 12.13], [3.943, 6.858, 6.546], [9.772, 1.024, 10.034], [7.516, 4.09, 8.958], [9.843, 7.354, 12.098], [2.828, 7.73, 5.732], [3.059, 2.506, 7.561], [2.815, 0.906, 7.79], [6.425, 10.404, 11.857], [4.379, 8.961, 17.779], [9.241, 8.077, 21.018], [9.258, 10.051, 17.411], [3.872, 4.744, 20.233], [0.377, 5.479, 24.23], [3.055, 7.021, 15.594], [0.323, 0.736, 17.324], [0.284, 1.492, 20.506], [2.128, 8.143, 23.125], [7.376, 5.48, 24.23], [7.621, 8.069, 18.824], [5.995, 0.5, 19.86], [7.378, 6.732, 22.646], [0.642, 4.987, 19.434], [9.126, 8.143, 23.128], [2.116, 2.246, 20.907], [7.375, 4.008, 22.842], [5.624, 2.892, 23.132], [0.376, 9.258, 22.842], [9.125, 4.332, 24.657], [7.378, 0.227, 24.236], [7.374, 1.481, 22.654], [3.464, 10.112, 19.979], [0.377, 0.226, 24.236], [5.631, 9.58, 24.658], [2.126, 4.33, 24.66], [4.349, 7.116, 16.933], [0.752, 10.335, 19.486], [7.379, 9.261, 22.839], [7.339, 3.152, 19.053], [7.363, 1.72, 20.512], [3.183, 7.006, 18.679], [5.621, 1.524, 24.608], [8.685, 5.182, 17.487], [2.125, 6.772, 24.598], [0.265, 6.618, 20.472], [5.626, 6.775, 24.6], [3.875, 5.48, 24.228], [9.292, 9.183, 19.266], [3.873, 4.006, 22.84], [9.124, 9.578, 24.66], [9.128, 1.522, 24.608], [3.975, 6.622, 20.534], [9.225, 2.848, 20.969], [7.109, 6.34, 17.818], [2.124, 1.52, 24.611], [2.338, 8.978, 18.78], [5.624, 4.334, 24.654], [5.351, 4.009, 19.136], [4.169, 2.443, 18.686], [0.346, 1.629, 15.686], [2.124, 2.889, 23.135], [0.376, 6.731, 22.645], [3.877, 6.732, 22.645], [2.129, 9.578, 24.655], [5.514, 7.979, 20.967], [9.129, 6.773, 24.602], [6.166, 5.907, 19.607], [2.143, 7.631, 20.939], [0.376, 1.48, 22.653], [0.351, 7.87, 18.859], [5.586, 2.778, 21.02], [9.124, 2.892, 23.134], [3.969, 1.482, 20.405], [3.873, 1.481, 22.653], [5.629, 8.143, 23.126], [8.881, 5.662, 20.333], [3.879, 0.227, 24.236], [3.881, 9.26, 22.842], [-0.027, 2.341, 18.649], [9.328, 4.156, 19.162], [0.376, 4.006, 22.843], [1.788, 9.888, 17.103], [5.266, 5.175, 17.414], [5.338, 9.28, 19.502], [2.172, 4.138, 16.985], [5.794, 2.499, 12.203], [6.541, -0.108, 16.417], [9.093, 3.565, 14.781], [2.721, 1.219, 14.226], [6.316, 7.362, 16.35], [7.424, 6.992, 20.698], [2.839, 6.654, 12.892], [0.145, 7.565, 15.841], [8.877, 0.362, 20.312]]}, "run_times": ["melt and quench of 2 cells with the learned potential PET-MAD, 64 runs (157 atoms): 2,923 to 5,324 s each on 4 vCPUs (AMD EPYC, Intel Xeon).", "r²SCAN relaxation, 126 runs (157 atoms): 111 to 1,093 s each on 16 vCPUs (AMD EPYC, Intel Xeon).", "HSE06 single point, 4 runs (157 atoms): 379 to 848 s each on 16 vCPUs (AMD EPYC, Intel Xeon)."]}